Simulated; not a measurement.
{"formula": "Ce(CO3)2", "space_group": "I-42d", "property": "band gap under pressure", "method": {"name": "r²SCAN, from cells of slightly less and more volume with the shape and atoms relaxed, at 0 K", "program": "dft", "known_error": "In our tests of r²SCAN on nine mostly stiff crystals without moments, the gap's dE/d ln V was on average 1.0 eV from the measured one and its dE/dP 7 meV per GPa, though a soft crystal's error per GPa can be many times that."}, "notes": ["The remaining notes are on the crystal's structure and ground state.", "The gap in r²SCAN is typically 20 to 30% too narrow, by our tests."], "caution": "Some of these results are doubtful; see the notes after them.", "values": {"gap_slope_with_pressure_meV_per_GPa": null, "gap_slope_with_log_volume_eV": null, "least_direct_gap_slope_with_log_volume_eV": null, "hydrostatic_bulk_modulus_GPa": 98.2}, "structure": {"cell": {"a": 7.997, "c": 6.542}, "sites": [["Ce", "4a", 0, 0, 0], ["C", "8d", 0.317, 0.25, 0.125], ["O", "8d", 0.1554, 0.25, 0.125], ["O", "16e", 0.1051, 0.1378, 0.7238]], "relaxed_in": "r²SCAN", "starting_structure": "a calculated one from the Alexandria database"}, "ground_state": {"method": "r²SCAN", "program": "dft", "energy_above_hull_meV_per_atom": 0, "band_gap_eV": 1.39, "magnetic_order": "none"}, "notes_on_the_results": {"notes": ["With 2% less and more volume (steps of 0.02 in ln V), and the shape and atoms relaxed, the pressure changes by +1.88 and −2.04 GPa, which is a bulk modulus of 98.2 GPa. Each 1% of volume changes a by 0.04% and c by 0.92%.", "The r²SCAN gap changes by +72 meV when squeezed and by −82 meV when stretched. Those make no single slope. The squeezed side alone gives a dE/d ln V of −3.61 eV and the stretched side −4.11, and neither counts as a result.", "The least direct gap changes by +70 meV when squeezed and by −80 meV when stretched. Those make no single slope. The squeezed side alone gives a dE/d ln V of −3.52 eV and the stretched side −3.98, and neither counts as a result."]}, "run_times": {"this_property": ["r²SCAN relaxation in a fixed cell, 7 runs (18 atoms, 192 k-points): from 8 s (5 steps) to 40 s (3 steps) on 16 vCPUs, summing to 2.3 min.", "r²SCAN single point with band energies, 3 runs (18 atoms, 45 k-points): from 7 s (bands at 26 k-points) to 25 s (bands at 40 k-points) on 4 vCPUs, summing to 41 s.", "Together these used 39 vCPU-minutes."]}}